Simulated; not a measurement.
{"formula": "Tl2TiF6", "space_group": "P-3m1", "property": "surface energy and band edges", "of": {"face": "(0 0 0 1)", "termination": "Tl, with 3 F at 0.43 Å beneath it as cut"}, "method": {"name": "r²SCAN on a slab, with HSE06 for the band edges that are marked so", "program": "dft", "known_error": "In our tests on ten faces, ionisation energies were on average 0.4 eV off in HSE06 and 0.8 in r²SCAN, and up to 1.1 and 1.7 too low (MgO), and seven faces' affinities 0.3 and 0.4 eV off on average, and up to 0.9 and 1.2; the surface energy is untested."}, "notes": ["The cut breaks 19.7 Tl–F (2.91 Å) bonds per nm², for the two new faces together.", "The slab is bare and stoichiometric. A learned potential (PET-OMat) chose its cut and starting positions, from which r²SCAN relaxed it, with its middle held. A reconstruction may have been missed.", "The remaining notes are on the crystal's structure and ground state.", "The gap of a halide in r²SCAN is typically 25 to 35% too narrow, by our tests."], "values": {"surface_energy_J_per_m2": 0.15, "ionisation_energy_eV": 7.59, "electron_affinity_eV": 3.47, "ionisation_energy_hse06_eV": 7.99, "electron_affinity_hse06_eV": 2.87, "gap_at_face_eV": 4.12, "tensile_surface_stress_averaged_over_directions_N_per_m": 0.1, "outer_atoms_move_out_from_slab_middle_A": {"Tl": -0.26}}, "structure": {"cell": {"a": 5.923, "c": 4.777}, "sites": [["Tl", "2d", "1/3", "2/3", 0.311], ["Ti", "1a", 0, 0, 0], ["F", "6i", 0.1515, 0.8485, 0.7797]], "relaxed_in": "r²SCAN", "starting_structure": "a calculated one from the Materials Project", "slab": {"atoms": 45, "thickness_A": 23.9, "surface_cell": {"a": 5.92, "b": 5.92, "gamma": 120.0}}}, "ground_state": {"method": "r²SCAN", "program": "dft", "energy_above_hull_meV_per_atom": 0, "magnetic_order": "none"}, "notes_on_the_results": {"notes": ["The values leave out spin–orbit coupling, which takes the crystal's gap from 4.12 to 4.11 eV, and can move both band edges."]}, "run_times": {"this_property": ["The learned potential PET-OMat, first guess at the structure, which DFT may not use (9 atoms): 10 s on 4 vCPUs (AMD EPYC).", "The learned potential PET-OMat, screening and relaxations of candidate slabs, 3 runs (at most 128 atoms): from 46 s (1 face) to 5.5 min (12 faces) on 16 vCPUs (AMD EPYC), summing to 7.1 min.", "r²SCAN relaxation in a fixed cell, 6 runs (cell with vacuum): from 10 s (27 atoms, 9 k-points, 6 steps) to 24 s (45 atoms, 9 k-points, 6 steps) on 16 vCPUs (AMD EPYC), summing to 94 s.", "r²SCAN single point, 10 runs: from 6 s (9 atoms, 96 k-points) to 28 s (27 atoms, 20 k-points, cell with vacuum) on 4 vCPUs (AMD EPYC), summing to 2.5 min.", "r²SCAN single point, 2 runs (cell with vacuum): 13 s (36 atoms, 20 k-points) and 22 s (45 atoms, 16 k-points) on 16 vCPUs (AMD EPYC).", "r²SCAN single point with band energies, 3 runs (cell with vacuum): from 18 s (45 atoms, 16 k-points, bands at 12 k-points) to 38 s (45 atoms, 16 k-points, bands at 26 k-points) on 16 vCPUs (AMD EPYC), summing to 83 s.", "r²SCAN single point with band energies, 2 runs (9 atoms, bands at 1 k-point): 6 s (48 k-points) and 6 s (60 k-points) on 4 vCPUs (AMD EPYC).", "HSE06 single point (9 atoms, 48 k-points): 10 s on 16 vCPUs (Intel Xeon).", "HSE06 single point, 3 runs (27 atoms, 9 k-points, cell with vacuum): 16 to 42 s each on 16 vCPUs (AMD EPYC), summing to 81 s.", "Together these used 3.4 vCPU-hours.", "These runs were for 3 cuts of its faces together."]}}